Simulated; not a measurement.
{"formula": "Ge3Ir2Te3", "space_group": "R-3", "property": "Bader charges", "method": {"name": "r²SCAN, with Bader's analysis of the density", "program": "our DFT code", "known_error": "In our tests on over 100 crystals, our DFT code's and VASP's mean charges of an element differed by 0.01 e in the median, and by about 0.3 e at most, in perchlorates, where our DFT code's match a calculation with all the electrons."}, "notes": ["A Bader charge is not an oxidation state: in a salt it's usually smaller, and in an alloy it also counts how the atoms share the space.", "Our own script averages the atoms' charges, and gives any maximum of the density on a bond between two like atoms of a non-metal or metalloid to those atoms.", "The values leave out spin–orbit coupling."], "caution": "The crystal's structure or ground state is in some doubt; see the notes after the results.", "structure": {"cell": {"a": 12.724, "c": 15.642}, "sites": [["Ge", "18f", 0.0012, 0.1643, 0.3399], ["Ge", "18f", 0.0555, 0.7858, 0.9452], ["Ir", "6c", 0, 0, 0.2576], ["Ir", "18f", 0.0015, 0.4972, 0.7454], ["Te", "18f", 0.0225, 0.1847, 0.8341], ["Te", "18f", 0.0515, 0.5972, 0.0982]], "relaxed_in": "r²SCAN", "starting_structure": "a calculated one from the Alexandria database"}, "values": {"mean_charges_e": {"Ge": 0.51, "Ir": -0.63, "Te": -0.09}, "mean_basin_volumes_Å3": {"Ge": 18.1, "Ir": 21.4, "Te": 28.1}}, "ground_state": {"method": "r²SCAN", "program": "our DFT code", "energy_above_hull_meV_per_atom": 0, "magnetic_order": "none"}, "notes_on_the_results": {"notes": ["The remaining notes are on the crystal's structure and ground state.", "Without spin–orbit coupling, a narrow gap in r²SCAN of a compound of Sb, Te, Hg or Tl can be too wide as well as too narrow."]}, "run_times": {"this_property": ["Our DFT code, r²SCAN single point with Bader charges (32 atoms, 54 k-points): 31 s on 16 vCPUs (AMD EPYC)."]}}